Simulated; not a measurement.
{"series": "Core levels after a step on bare TiN(100): MCl₅ dissociates at its bond to Cl", "what_changes": "the central atom M", "about": "These values are gathered from the members' own records, and the series may have further members that aren't given here. A pair of members is compared in the methods that have both. The methods disagree on it if two put it in opposite orders, each by more than any stated margin, and it's otherwise too close to tell if one is within that margin. Signs are counted likewise. A percentage is null where the mean size is within the margin. Agreement between methods doesn't show that they're right.", "quantities": [{"quantity": "Cl 2p3/2 binding energy from the Fermi level, in eV", "methods_and_checks": ["Plane-wave PAW DFT in VASP 6.6.1, as the difference of total energies with and without a core hole, corrected on a surface for the hole's periodic images. Each functional takes the same structure, which r²SCAN+rVV10 in our DFT code relaxed, mostly from a learned potential's proposal. Each element's binding energies are tied to one measured line, so the functionals' agreement on their size shows little, and it's their changes between members that test them. The runs have a frozen core, and on our test molecules r²SCAN's 2p shifts of Al, Si, P and S were on average 6 to 7% larger than all-electron PySCF's, by up to 0.6 eV, and some metals' were off by as large a share or more. A small shift whose initial- and final-state parts nearly cancel can be off by a larger one. A member with unlike atoms of an element gives the sort that its note names. Unless the quantity names an element, that atom can be of another element from one member to the next, as the one that binds comes first. Outside metals each face has its own zero, its vacuum level, so a change of binding energy between faces includes that of their potentials, and spectra wouldn't show it as it stands. Members can differ in their site and coverage, and their own records have the known errors."], "members": [{"member": "Mo", "note": "2p3/2 of Cl, bonded to Ti of the surface; its sort is unchecked against measurements", "r²SCAN": 197.86, "RPBE": 197.84, "PBEsol": 197.84}, {"member": "Ta", "note": "2p3/2 of Cl, bonded to Ti of the surface; its sort is unchecked against measurements", "r²SCAN": 197.92, "RPBE": 197.9, "PBEsol": 197.89}, {"member": "W", "note": "2p3/2 of Cl, bonded to Ti of the surface; its sort is unchecked against measurements", "r²SCAN": 197.89, "RPBE": 197.87, "PBEsol": 197.86}], "agreement": {"margin": 0.1, "all methods": {"on_each_member's_sign": {"agree": 3, "disagree": 0}, "on_each_pair's_order": {"agree": 0, "disagree": 0, "too_close_to_tell": 3}}, "RPBE against r²SCAN": {"on_each_member's_sign": {"agree": 3, "disagree": 0}, "on_each_pair's_order": {"agree": 0, "disagree": 0, "too_close_to_tell": 3}, "mean_difference": -0.02, "mean_absolute_difference_as_percent_of_the_mean_size": 0.0, "mean_absolute_difference_in_changes_between_members_as_percent_of_their_mean_size": null}, "PBEsol against r²SCAN": {"on_each_member's_sign": {"agree": 3, "disagree": 0}, "on_each_pair's_order": {"agree": 0, "disagree": 0, "too_close_to_tell": 3}, "mean_difference": -0.0267, "mean_absolute_difference_as_percent_of_the_mean_size": 0.0, "mean_absolute_difference_in_changes_between_members_as_percent_of_their_mean_size": null}}}]}